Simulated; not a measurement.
{"formula": "YIrSi", "space_group": "Pnma", "property": "orbital make-up of the electronic states", "method": {"name": "r²SCAN, with Löwdin's projections of the states", "program": "our DFT code", "known_error": "In our tests on 61 crystals, our DFT code and VASP agreed within 0.05 eV on a centre and 1 point on a share nine times in ten, but another choice of orbitals often changes a share by 10 to 60% of itself, and typically moves a centre by 0.1 eV, or by 0.3 for an early metal's d and 0.7 for a metal's p."}, "notes": ["Our DFT code projects the states on free atoms' orbitals, made orthogonal by Löwdin's method, and our own script averages over energy, so counts and shares are approximate.", "A shell's centre is the mean energy of the middle 80% of its filled states, over all its element's atoms, and its marks are the means around their 10% and 90% points. Its count includes its share of the bonds, so a formally empty shell has one too.", "Energies are from the Fermi level, and states are counted down to −12 eV, or −17 for Y 4d and Si 3p. A shell may have gaps between its marks, so its centre is a mean and needn't be a level. Weight in a distant band can pull a mark far out, and the centre too.", "Densities of states are of both spins, and are converged to about 5%, except beside narrow peaks and in dips. Those at the Fermi level are averaged over about 0.1 eV, so beside a steep edge they take in its tail.", "The rest of the states lies in shells that aren't named, such as most elements' outer s, or in no orbital, as between the atoms. Most metals' empty p shells aren't projected on, so their neighbours' counts and shares take in part of that weight.", "The d shell of Y is wide enough to take in part of the neighbours' states, so its weight in the filled states and at the Fermi level can be too high.", "These states are calculated without spin–orbit coupling, which would split Ir 5d."], "structure": {"cell": {"a": 6.855, "b": 4.223, "c": 7.424}, "sites": [["Y", "4c", 0.0012, 0.25, 0.1876], ["Ir", "4c", 0.1558, 0.25, 0.5665], ["Si", "4c", 0.3001, 0.25, 0.8913]], "relaxed_in": "r²SCAN", "starting_structure": "a calculated one from the Materials Project"}, "values": {"filled_shells": {"Y 4d": {"electrons_per_atom": 2.2, "centre_eV": -2.81, "lower_mark_eV": -7.4, "upper_mark_eV": -0.5}, "Ir 5d": {"electrons_per_atom": 8.0, "centre_eV": -3.18, "lower_mark_eV": -5.2, "upper_mark_eV": -1.4}, "Si 3p": {"electrons_per_atom": 2.9, "centre_eV": -3.68, "lower_mark_eV": -5.8, "upper_mark_eV": -0.8}}, "states_at_the_fermi_level_per_eV_per_atom": 0.33, "mean_states_per_eV_per_atom_in_ranges_from_the_fermi_level": {"−1.5 to 0 eV": 0.54, "−0.3 to 0 eV": 0.38, "0 to 0.3 eV": 0.35, "0 to 1.5 eV": 0.45}, "shares_at_the_fermi_level_percent": {"Y 4d": 38, "Ir 5d": 30, "Si 3p": 21, "the rest": 11}, "states_at_the_fermi_level_per_eV_per_atom_of_its_element": {"Y 4d": 0.38, "Ir 5d": 0.3, "Si 3p": 0.21}}, "ground_state": {"method": "r²SCAN", "program": "our DFT code", "energy_above_hull_meV_per_atom": 0, "magnetic_order": "none"}, "notes_on_the_results": {"notes": ["Within 1.5 eV of the Fermi level the density of states, per eV and atom and averaged over about 0.1 eV, is highest (0.83) at −0.95 eV. Within 1.5 eV of the Fermi level it is lowest (0.33) at the Fermi level.", "The remaining notes are on the crystal's structure and ground state.", "An estimate puts this formula's other structure higher. It rests on a stored DFT result in ABINIT's r²SCAN, shifted by a fit to the scale of our DFT code's r²SCAN. Only the shift depends on a structure that a learned potential relaxed."]}, "run_times": {"this_property": ["Our DFT code, r²SCAN single point with density of states (12 atoms, 225 k-points, 1,440-point k-mesh for the density of states): 35 s on 16 vCPUs (Intel Xeon)."]}}